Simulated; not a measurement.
{"formula": "Mg8Pt2Si", "space_group": "Immm", "property": "Bader charges", "method": {"name": "r²SCAN, with Bader's analysis of the density", "program": "our DFT code", "known_error": "In our tests on over 100 crystals, our DFT code's and VASP's mean charges of an element differed by 0.01 e in the median, and by about 0.3 e at most, in perchlorates, where our DFT code's match a calculation with all the electrons."}, "notes": ["Sites are numbered by element in the order of the structure's list, and are given only where an element's atoms differ by 0.05 e or more.", "A Bader charge is not an oxidation state: in a salt it's usually smaller, and in an alloy it also counts how the atoms share the space.", "Our own script averages the atoms' charges, and gives any maximum of the density on a bond between two like atoms of a non-metal or metalloid to those atoms.", "Electrons between the atoms, as in an electride, count as an atom's unless the density has a maximum there.", "The values leave out spin–orbit coupling."], "values": {"mean_charges_e": {"Mg": 1.5, "Pt": -4.41, "Si": -3.2}, "charges_of_unlike_sites_e": {"Mg1": 1.49, "Mg2": 1.46, "Mg3": 1.53}, "mean_basin_volumes_Å3": {"Mg": 6.8, "Pt": 51.3, "Si": 45.7}}, "structure": {"cell": {"a": 4.462, "b": 6.635, "c": 13.697}, "sites": [["Mg", "4g", 0, 0.2898, 0], ["Mg", "4i", 0, 0, 0.1695], ["Mg", "8l", 0, 0.2281, 0.3429], ["Pt", "4j", 0.5, 0, 0.3207], ["Si", "2b", 0, 0.5, 0.5]], "relaxed_in": "r²SCAN", "starting_structure": "a calculated one from the Alexandria database"}, "ground_state": {"method": "r²SCAN", "program": "our DFT code", "energy_above_hull_meV_per_atom": 65, "magnetic_order": "none"}, "run_times": {"this_property": ["Our DFT code, r²SCAN single point with Bader charges (11 atoms, 480 k-points): 40 s on 4 vCPUs (Intel Xeon)."]}}